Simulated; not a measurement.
{"formula": "Na2LaNdSe4", "space_group": "P2/m", "property": "effective masses", "method": {"name": "r²SCAN+rVV10 without spin–orbit coupling or phonons, as the bare bands' conductivity masses, averaged over each edge's carriers at 300 K", "program": "Our DFT code and BoltzTraP2 26.3.1", "known_error": "We have no test with 4f electrons in the core, and in our tests against HSE06 with spin–orbit coupling, r²SCAN's mean masses were 8% off for the electrons of 12 semiconductors and 13% off for the holes of nine, which were mostly too light."}, "notes": ["A carrier's mass is the harmonic mean over directions.", "The distance to the next band is the least at one k-point, among the states within 0.1 eV of the edge.", "Real 4f levels, which are left out, can lie within the gap, and then take the place of a band edge.", "Coordinates of k are in the reciprocal axes of the conventional cell.", "The remaining notes are on the crystal's structure and ground state.", "Nd is calculated as trivalent, with its 4f electrons held in the core, so their moment and levels are left out. Its PAW file is pslibrary's, regenerated with an added f projector that was set by agreement with VASP.", "The gap in r²SCAN+rVV10 is usually too narrow, but the 4f levels that are left out, above all Pr's and Tb's, can really lie inside a wide gap, and make the real one narrower still."], "values": {"electron_mass_mₑ": 0.58, "electron_masses_by_direction_mₑ": {"at 14° from c": 0.53, "along b": 0.56, "at 14° from the normal to the bc plane": 0.67}, "electron_density_of_states_mass_mₑ": 0.87, "effective_density_of_conduction_states_at_300_K_per_cm3": 2e+19, "conduction_bottom_at": "zone-boundary point k = (0.5, 0.5, −0.5)", "distance_to_the_next_conduction_band_eV": 0.04, "hole_mass_mₑ": 1.2, "hole_masses_by_direction_mₑ": {"normal to the bc plane": 0.68, "along c": 2.1, "along b": 2.1}, "hole_density_of_states_mass_mₑ": 3.4, "effective_density_of_valence_states_at_300_K_per_cm3": 1.6e+20, "valence_top_at": "near k = (0.06, 0.06, −0.18)", "distance_to_the_next_valence_band_eV": 0.0}, "structure": {"cell": {"a": 7.295, "b": 4.298, "c": 7.447, "beta": 109.89}, "sites": [["Na", "1a", 0, 0, 0], ["Na", "1f", 0, 0.5, 0.5], ["La", "1e", 0.5, 0.5, 0], ["Nd", "1g", 0.5, 0, 0.5], ["Se", "2m", 0.258, 0, 0.7488], ["Se", "2n", 0.2593, 0.5, 0.2567]], "relaxed_in": "r²SCAN+rVV10", "starting_structure": "a calculated one from the Alexandria database"}, "ground_state": {"method": "r²SCAN+rVV10", "program": "our DFT code", "energy_above_hull_meV_per_atom": 1, "magnetic_order_without_4f_moments": "none"}, "notes_on_the_results": {"notes": ["The valence band comes within 0.02 eV of its top at a point near k = (0, 0.12, 0) too."]}, "run_times": {"this_property": ["Our DFT code, r²SCAN+rVV10 single point with band energies, 2 runs (8 atoms, 48 k-points): 16 s (bands at 1 k-point) and 33 s (bands at 72 k-points) on 4 vCPUs (Intel Xeon).", "Our DFT code, r²SCAN+rVV10 single point with band energies, 4 runs (8 atoms, 48 k-points): from 14 s (bands at 282 k-points) to 18 s (bands at 320 k-points) on 16 vCPUs (Intel Xeon), summing to 63 s.", "BoltzTraP2, band interpolation and Boltzmann transport (8 atoms, 6 bands, 590 irreducible k-points): 7 s on 4 vCPUs (AMD EPYC).", "Together these used 21 vCPU-minutes."]}}